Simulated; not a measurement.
{"formula": "PbWO4", "space_group": "I4_1/a", "property": "the gap's shift by zero-point motion and by warming, and its slope", "method": {"name": "the gap with temperature, starting from the crystal as relaxed in r²SCAN", "program": "VASP 6.6.1; our DFT code; the learned potential PET-OMAD; the learned potential PET-MAD", "settings": {"functional": "r2SCAN"}, "run_in": "r²SCAN", "by_quantity": ["band gap: r²SCAN's gap plus its shift to 300 K, by r²SCAN's harmonic phonons, and in part a learned potential's expansion of a structure that it relaxed and DFT didn't", "slope of the gap with temperature, zero-point shift of the gap: r²SCAN's harmonic phonons, and in part a learned potential's expansion of a structure that it relaxed and DFT didn't"], "in_general": "Second-order perturbation theory (Allen, Heine and Cardona, non-adiabatic) shifts the ground state's band edges by PBEsol's or r²SCAN's harmonic phonons, corrected for long polar waves. Thermal expansion comes from a learned potential, which relaxes the crystal itself, and its effect from the ground state's method. Anharmonicity, spin–orbit coupling and excitons are omitted. PBE's zero-point shifts mostly lie within 25% of measured ones (Miglio and others, 2020), and slopes are usually too gentle. A run that names no functional takes r²SCAN where the tool allows that for the crystal, and otherwise PBEsol. In our tests on 15 crystals, r²SCAN's zero-point shifts were 40% over measured ones at the median. PBEsol's shifts are ABINIT's or Quantum ESPRESSO 7.5's, with our own pseudopotentials. r²SCAN's are VASP's, from displaced supercells. Our scripts join the sums and work out α, the expansion, supercells' force constants and, outside ABINIT, the longest waves."}, "structure": {"origin_choice": 2, "cell": {"a": 5.482, "c": 12.029}, "sites": [["Pb", "4a", 0, 0.25, 0.125], ["W", "4b", 0, 0.25, 0.625], ["O", "16f", 0.1412, 0.0182, 0.7073]], "relaxed_in": "r²SCAN", "starting_structure": "a measured one from the Crystallography Open Database"}, "values": {"zero-point_shift_of_the_gap_with_r²SCAN's_phonons_in_meV": -394, "shift_of_the_gap_at_300_K_from_the_static_crystal's_with_r²SCAN's_phonons_in_meV": -548, "change_of_the_gap_with_temperature_near_300_K_with_r²SCAN's_phonons_in_meV/K": -0.793, "change_of_the_gap_with_temperature_near_300_K_at_a_fixed_lattice_with_r²SCAN's_phonons_in_meV/K": -1.002, "zero-point_shift_of_the_gap_at_a_fixed_lattice_with_r²SCAN's_phonons_in_meV": -420, "shift_of_the_gap_at_300_K_at_a_fixed_lattice_with_r²SCAN's_phonons_in_meV": -627, "band_gap_at_300_K_with_r²SCAN's_phonons_in_eV": 3.12, "Fröhlich_coupling_α_of_the_more_strongly_coupled_carrier_with_r²SCAN's_phonons": 4.7}, "notes_on_the_results": {"notes": ["The gap with temperature, by the non-adiabatic theory of Allen, Heine and Cardona in VASP, with r²SCAN's electrons and harmonic phonons in the ground state's own cell. Relaxed again in this calculation, the atoms move by up to 0.01 Å. Between the ground state's band edges this calculation has a gap of 3.56 eV.", "At a fixed lattice, zero-point motion moves the valence edge (at a point near k = (0.34, 0.4, 0)) by +210 meV and the conduction edge (at a point near k = (0.48, 0.02, 0)) by −210, and so the gap by −420. At 300 K these are +330, −298 and −627 meV.", "For comparison, the long-range field of polar phonons alone would bind a hole by 169 meV (α = 4.7, with ⟨√m⟩² = 1.6 electron masses), and an electron by 161 meV (α = 4.5, with ⟨√m⟩² = 1.5 electron masses). That is Fröhlich's αħω, with ε∞ = 4.6, ε₀ = 21.7 and a mean polar phonon of 36 meV. The Born charges and ε∞ are by perturbation theory in our DFT code, with r²SCAN.", "The phonons' mean energy is 40 meV. The atoms' root mean square displacements along one axis at 0 and 300 K are, in pm: O 6.5 and 12.2; W 3.4 and 9.4; Pb 3.6 and 10.6.", "The thermal expansion is by the quasi-harmonic approximation to first order, in the learned potential PET-OMAD, on a structure that the potential relaxed and DFT didn't. Put on the ground state's own cell, it changes the volume by +0.56% at 0 K and +1.71% at 300 K, by which temperature it has changed a by +0.48% and c by +0.73%. In r²SCAN that moves the gap by +27 and +79 meV, with a slope of +0.209 meV/K near 300 K. A second learned potential, PET-MAD, gives its own expansion, likewise of a structure that it relaxed, by which the gap in r²SCAN moves by +35 and +111 meV, with a slope of +0.285 meV/K. Such potentials' expansions are typically 10 to 20% off measurement, and they often err on which axis expands more.", "In all, the gap lies −394 meV from the static crystal's at 0 K, and −548 meV at 300 K. Near 300 K it changes by −0.793 meV/K: −1.002 by vibrations and +0.209 by expansion. With r²SCAN's static gap of 3.67 eV, that leaves 3.12 eV at 300 K.", "The phonons were calculated in one supercell, of 96 atoms and with one wave vector for its electrons, and interpolated to a mesh of 16×16×16, with a correction for longer polar waves. Halving that mesh moves the shifts at 0 and 300 K by 17 and 0 meV, and the slope by 0.08 meV/K. The sum's broadening, of 20 meV, makes the polar phonons' part of the slope a tenth or two too steep. Spin–orbit coupling is left out, which with W and Pb can change an edge and its shift."], "on_the_method": {"caveats": ["A second learned potential, PET-MAD, gives its own expansion, likewise of a structure that it relaxed, by which the gap in r²SCAN moves by +35 and +111 meV, with a slope of +0.285 meV/K. Such potentials' expansions are typically 10 to 20% off measurement, and they often err on which axis expands more."]}}, "run_times": {"this_calculation": ["Our DFT code, r²SCAN single point, 8 runs (12 atoms): from 9 s (75 k-points) to 31 s (200 k-points) on 4 vCPUs (Intel Xeon), summing to 2.6 min.", "Our DFT code, r²SCAN DFPT permittivity and Born charges with their ground state (12 atoms, 75 k-points, 144-point k-mesh for the field's response in a reduced basis): 1.9 min on 16 vCPUs (Intel Xeon).", "The learned potential PET-OMAD, relaxation, and quasi-harmonic phonons in supercells (12-atom unit cell): 96 s on 4 vCPUs (AMD EPYC).", "Our DFT code, r²SCAN single point with band energies, 8 runs (12 atoms): from 5 s (75 k-points, bands at 1 k-point) to 20 s (4×4×4 k-mesh, bands at 29 k-points) on 4 vCPUs, summing to 2.1 min.", "The learned potential PET-MAD, relaxation, and quasi-harmonic phonons in supercells (12-atom unit cell): 2.1 min on 4 vCPUs (AMD EPYC)."]}}